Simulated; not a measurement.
{"formula": "MnAl12", "space_group": "Im-3", "property": "dilute substitutional solute", "of": {"solute": "Co"}, "method": {"name": "r²SCAN supercell, relaxed in a fixed cell and corrected for its strain", "program": "dft", "known_error": "In pure non-magnetic metals, plain r²SCAN missed 22 measured heats of solution by 0.13 eV on average and up to 0.5, 32 changes of volume by 0.6 Å³ and up to 3.8, with transition metals' the worst, and 18 bindings with a vacancy by 0.07 eV and up to 0.2, and all three heats at saturation were 0.3 to 0.7 eV too high; no compound was checked; no magnet was checked in this functional."}, "notes": ["One atom of Co took the place of one of Mn or Al in an antiferromagnetic supercell of 52 atoms that repeats every 10.5 Å, and the atoms were relaxed in the fixed cell. Each of two unlike sites was calculated.", "The remaining notes are on the crystal's structure and ground state.", "r²SCAN can give a metal moments that are too large, or that the real one lacks, and can choose the wrong order."], "values": {"replaces": "Mn", "heat_of_solution_from_its_element_eV": -0.85, "chemical_potential_of_the_replaced_atom_for_that_heat_from_its_element_eV": -0.93, "heat_of_solution_at_saturation_eV": 0.71, "change_of_volume_Å3_per_solute_atom": -4.9, "solute_moment_μB": 0.6}, "structure": {"cell": {"a": 7.457}, "sites": [["Mn", "2a", 0, 0, 0], ["Al", "24g", 0, 0.1868, 0.3042]], "relaxed_in": "r²SCAN", "starting_structure": "a calculated one from the Materials Project"}, "ground_state": {"method": "r²SCAN", "program": "dft", "energy_above_hull_meV_per_atom": 3, "magnetic_order": "antiferromagnetic"}, "notes_on_the_results": {"notes": ["Its heat of solution on Mn is −0.85 eV, counted from ferromagnetic fcc Co (space group Fm-3m, lower in r²SCAN than its usual form), so dissolving it gives off heat. That is for the growth of the host that favours the solute most, with a chemical potential, counted from the element at 0 K, of −0.93 eV for Mn, in equilibrium with elemental Al and solid Mn₃Al₁₀ from the Materials Project. The heat would be 0.14 eV on Al, in the growth that favours each. At saturation the heat on Mn is 0.71 eV, with chemical potentials, counted from the elements at 0 K, of −1.56 eV for Co and −0.93 eV for Mn, in equilibrium with elemental Al, solid Mn₃Al₁₀ from the Materials Project and solid Co₂Al₉ from the Materials Project. The higher the heat at saturation, the less dissolves. r²SCAN puts the magnetic metal Co too low in energy beside many of its compounds, so a heat that is counted from it may be some tenths of an eV too high, above all where the solute loses its moment.", "With the Co on Mn, relaxing moves the nearest atoms: 12 Al by under 0.01 Å. The Co stays on the site, and as nearest neighbours has 12 Al at 2.67 Å. By the cell's stress and the host's bulk modulus, each atom of Co would shrink the crystal by 4.9 Å³, or 31% of a mean atom's volume. The Co has a moment of 0.59 μB. A real solute's may fluctuate or be screened, which this calculation can't show, and its size and heat depend on it. The cell has a net moment of 0.49 μB, against the solute's.", "On Al the Co would change the volume by −7.4 Å³, has a moment of 1.35 μB, and has 1 Mn at 2.56 Å and 10 Al at 2.61 to 3.02 Å.", "No site between the atoms was calculated. Each cell was relaxed again after the Co had been pushed 0.3 Å off its place, so that no symmetry could hold it. That gained no more than 0.02 eV. A lower form may still have been missed. Zero-point motion and the entropy of vibrations are left out."]}, "run_times": {"this_property": ["Choice of a supercell: 2 s on 16 vCPUs (AMD EPYC).", "r²SCAN single point (26 atoms, 432 k-points, spin-polarised): 8 s on 16 vCPUs (AMD EPYC).", "r²SCAN single point, 8 runs (spin-polarised): from 10 s (26 atoms, 432 k-points) to 3.1 min (52 atoms, 6×6×6 k-mesh) on 16 vCPUs (AMD EPYC), summing to 6.1 min.", "r²SCAN relaxation in a fixed cell, 6 runs (52 atoms, 3×3×3 k-mesh, spin-polarised): from 15 s (3 steps) to 81 s (5 steps) on 16 vCPUs (AMD EPYC), summing to 5.1 min.", "Together these used 3.0 vCPU-hours.", "Its runs, timed or not, include those on the perfect crystal, but not any shared ones behind its elements' energies and its competing phases."]}}